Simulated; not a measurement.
{"formula": "Sr5Ga2Al3Sn", "space_group": "P-6m2", "property": "optical response and colour of a metal", "method": {"name": "r²SCAN", "program": "dft", "known_error": "In our tests on 21 metals, its reflectance near 633 nm missed the measured one by 4 percentage points in the median, but by 19 to 28 in copper, TiN and AuAl₂, and in an earlier test by 38 in VN."}, "notes": ["The spectrum is that of independent particles, without local fields or spin–orbit coupling. The free electrons' damping isn't calculated, but taken as 0.1 eV. The transitions between bands are smeared by 0.1 eV, and their lifetimes, which would smooth peaks and dips, are left out.", "A reflectance is a flat surface's at normal incidence, and the colour is that of its mirror reflection in daylight. They and ε are means over polarisations. The film is free-standing and has that mean ε, and the sunlight is AM1.5G. The sphere is far smaller than the wavelength, and a value for a range is a mean over photon energy.", "The lowest plasmon is taken as the first energy at which ε₁ rises through zero with an ε₂ under 2, or under 5 if that zero is sharp. The strongest peak of energy loss can lie far higher. Over 8 eV ε₁ often grazes zero, so the plasmon can be many eV wide, and another zero could have counted. Its energy hasn't been tested against measurement."], "values": {"unscreened_plasma_energy_of_free_electrons_eV": 2.39, "least_unscreened_plasma_energy_over_polarisations_eV": 2.15, "polarisation_of_plasmon_and_onset": "across c", "lowest_plasmon_eV": 11.55, "interband_onset_eV": null, "reflectance_percent": {"450 nm": 50, "550 nm": 52, "633 nm": 53, "650 nm": 52}, "permittivity_at_633_nm": {"ε1": 2.6, "ε2": 21}, "interband_ε2": {"0.5 eV": 21, "0.75 eV": 13, "1 eV": 18, "1.25 eV": 27, "1.5 eV": 28, "2 eV": 21, "3 eV": 13, "5 eV": 5.7}, "colour_CIELAB": {"L*": 77, "a*": -1, "b*": 2, "C*": 2}, "sunlight_absorbed_by_an_opaque_piece_percent": 48, "daylight_through_a_10_nm_film_percent": 24, "width_of_hyperbolic_range_eV": 0.0, "absorption_of_a_small_sphere_in_water_um2_per_um3": {"400 to 700 nm": 16, "700 to 1350 nm": 4.3}, "mean_interband_ε2_from_800_to_2500_nm": 21}, "structure": {"cell": {"a": 5.759, "c": 10.737}, "sites": [["Sr", "1a", 0, 0, 0], ["Sr", "2h", "1/3", "2/3", 0.325], ["Sr", "2i", "2/3", "1/3", 0.1948], ["Ga", "2g", 0, 0, 0.3073], ["Al", "3k", 0.8289, 0.1711, 0.5], ["Sn", "1c", "1/3", "2/3", 0]], "relaxed_in": "r²SCAN", "starting_structure": "a calculated one from the Open Quantum Materials Database"}, "ground_state": {"method": "r²SCAN", "program": "dft", "energy_above_hull_meV_per_atom": 0, "magnetic_order": "none"}, "notes_on_the_results": {"notes": ["The free electrons' plasma energy is 2.39 eV (2.5 across c and 2.1 along c). The plasmon is given for light polarised across c, where the crystal conducts best. That polarisation's ε₁ first rises through zero at 0.60 eV, but with an ε₂ of 20 that is too damped to count as a plasmon. The lowest zero that is sharp, or has little loss, is the plasmon at 11.55 eV.", "Up to 8 eV, the mean ε₂ of the transitions between bands has a local peak of 27 at 1.4 eV. For light polarised across c, the ε₂ of the transitions between bands is already over 1 at 0.3 eV, the lowest energy that is looked at, so no onset is given. A clear window, in which it stays under 1 just above the plasmon, is looked for only where the plasmon lies under 5 eV.", "At 633 nm, depending on the polarisation, it reflects 52% across c and 55% along c, a contrast of 3 points.", "The absorption of a small sphere of it in water has no strong, clear peak between 0.5 and 5 eV, but rises to 94 μm² per μm³ by 5 eV. The sphere's plasmon needs ε₁ near −3.5 and a small ε₂.", "From 2.08 eV to 2.36 eV, ε₁ is negative for one polarisation and positive for another, and that is the widest of several such stretches. But to count as hyperbolic it has to be larger in size than ε₂ in both, and no such range is 0.05 eV wide. Within that stretch it comes nearest at 2.20 eV, where ε is 2.7 + 18i across c and −2.9 + 19i along c."]}, "run_times": {"this_property": ["r²SCAN single point with independent-particle optics (11 atoms, 256 k-points, 159 bands, k·p interpolation between the k-points): 1.9 min on 4 vCPUs (AMD EPYC)."]}}